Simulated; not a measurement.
{"formula": "TiPd12Cu3", "space_group": "P4/mmm", "property": "Bader charges", "method": {"name": "r²SCAN, with Bader's analysis of the density", "program": "our DFT code", "known_error": "In our tests on over 100 crystals, our DFT code's and VASP's mean charges of an element differed by 0.01 e in the median, and by about 0.3 e at most, in perchlorates, where our DFT code's match a calculation with all the electrons."}, "notes": ["Sites are numbered by element in the order of the structure's list, and are given only where an element's atoms differ by 0.05 e or more.", "A Bader charge is not an oxidation state: in a salt it's usually smaller, and in an alloy it also counts how the atoms share the space.", "Our own script averages the atoms' charges, and gives any maximum of the density on a bond between two like atoms of a non-metal or metalloid to those atoms.", "Electrons between the atoms, as in an electride, count as an atom's unless the density has a maximum there."], "values": {"mean_charges_e": {"Ti": 1.61, "Pd": -0.21, "Cu": 0.3}, "charges_of_unlike_sites_e": {"Pd1": -0.46, "Pd2": -0.1, "Pd3": -0.13, "Pd4": -0.32, "Pd5": -0.11}, "mean_basin_volumes_Å3": {"Ti": 9.3, "Pd": 15.5, "Cu": 11.3}}, "structure": {"cell": {"a": 3.858, "c": 15.376}, "sites": [["Ti", "1a", 0, 0, 0], ["Pd", "1c", 0.5, 0.5, 0], ["Pd", "1d", 0.5, 0.5, 0.5], ["Pd", "2h", 0.5, 0.5, 0.2513], ["Pd", "4i", 0, 0.5, 0.1254], ["Pd", "4i", 0, 0.5, 0.3765], ["Cu", "1b", 0, 0, 0.5], ["Cu", "2g", 0, 0, 0.253]], "relaxed_in": "r²SCAN", "starting_structure": "a calculated one from the Alexandria database"}, "ground_state": {"method": "r²SCAN", "program": "our DFT code", "energy_above_hull_meV_per_atom": 30, "magnetic_order": "none"}, "run_times": {"this_property": ["Our DFT code, r²SCAN single point with Bader charges (16 atoms, 864 k-points): 46 s on 16 vCPUs (Intel Xeon)."]}}